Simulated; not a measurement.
{"formula": "RuRh5Pd2", "space_group": "I4/mmm", "property": "relaxed structure and formation energy", "method": {"name": "r²SCAN", "program": "dft", "known_error": "On alloys and other crystals with few anions or none in our tests, it missed measured formation enthalpies by 0.05 eV per atom and volumes by 1.5% on average. Its competing phases and elements may have used any of our builds. Put on one zero, their energies agreed within 0.13 meV per atom in nine of ten, but about one magnetic run in fifty ended in another state."}, "notes": ["A learned potential took the relaxation's first steps, and DFT finished it. No distortion of lower symmetry was looked for, except any that an order of spins or orbitals brings, so the crystal may be unstable against one.", "The hull is built from a list of measured and predicted phases of these elements, in the same method. Most of those were relaxed by a learned potential and then loosely by DFT, which in a few left the potential's cell as it was.", "In our tests the cohesive energies of 22 transition metals missed by 0.4 eV per atom on average, and a compound carries its elements' errors in proportion.", "The states at the Fermi level are averaged over about 0.1 eV.", "A label such as Rh1 counts that element's sites, in the structure's order.", "The formation energy is relative to hcp Ru, fcc Rh and fcc Pd (ferromagnetic in r²SCAN, unlike the real metal; the moments lower that metal by about 10 meV per Pd atom).", "Our list of phases has no other structure of this formula, so none was compared."], "values": {"formation_energy_eV_per_atom": 0.042, "energy_above_hull_meV_per_atom": 45, "cohesive_energy_eV_per_atom": 5.17, "band_gap_eV": 0.0, "states_at_fermi_level_per_eV_per_atom": 1.24, "unenhanced_sommerfeld_coefficient_mJ_per_K2_per_mol_of_atoms": 2.93, "density_g_per_cm3": 12.29, "volume_Å3_per_atom": 13.99, "magnetic_order": "none", "dimensions_of_bonding": 3, "is_polar": false, "nearest_neighbours_Å": {"Rh–Rh": 2.65, "Ru–Rh": 2.65, "Pd–Pd": 2.7}, "neighbours": {"Ru": "12 Rh (8 at 2.65 and 4 at 2.70 Å) [cuboctahedron]", "Rh1": "8 Rh at 2.65 Å and 4 Ru at 2.70 Å [cuboctahedron]", "Rh2": "2 Ru at 2.65 Å, 6 Rh (2 at 2.65 and 4 at 2.70 Å) and 4 Pd (2 at 2.75 and 2 at 2.78 Å) [cuboctahedron]", "Pd": "4 Pd at 2.70 Å and 8 Rh (4 at 2.75 and 4 at 2.78 Å) [cuboctahedron]"}, "shortest_distances_of_other_pairs_Å": {"Ru–Ru": 3.82, "Ru–Pd": 3.86}, "lowest_mixture_of_other_formulas": [{"formula": "RuRh8", "space_group": "I4/mmm", "share_of_atoms": 0.643, "formation_energy_eV_per_atom": -0.002, "structure_is_from": "Alexandria"}, {"formula": "Pd", "share_of_atoms": 0.25}, {"formula": "RuRh", "space_group": "P-3m1", "share_of_atoms": 0.107, "formation_energy_eV_per_atom": -0.008, "structure_is_from": "Alexandria"}], "energy_above_that_mixture_meV_per_atom": 45}, "structure": {"cell": {"a": 3.818, "c": 15.358}, "sites": [["Ru", "2a", 0, 0, 0], ["Rh", "2b", 0, 0, 0.5], ["Rh", "8g", 0, 0.5, 0.1195], ["Pd", "4e", 0, 0, 0.2513]], "relaxed_in": "r²SCAN", "before_relaxation": {"source": "a calculated one from the Alexandria database", "space_group": "I4/mmm", "cell": {"a": 3.858, "c": 15.507}, "sites": [["Ru", "2a", 0, 0, 0], ["Rh", "2b", 0, 0, 0.5], ["Rh", "8g", 0, 0.5, 0.1197], ["Pd", "4e", 0, 0, 0.2513]]}}, "notes_on_the_results": {"notes": ["No lower state came from starting with parallel or opposed spins. The first, coarse run had moments, which died in the relaxation."]}, "run_times": {"relaxation_and_ground_state": ["The learned potential PET-MAD, first guess at the structure, which DFT may not use (8 atoms): 10 s on 4 vCPUs (Intel Xeon).", "r²SCAN single point, 16 runs: from 10 s (8 atoms, 392 k-points, light settings) to 41 s (8 atoms, 400 k-points, spin-polarised, light settings) on 4 vCPUs, summing to 5.9 min.", "r²SCAN single point, 3 runs (16 atoms, spin-polarised): from 16 s (200 k-points, light settings) to 43 s (400 k-points) on 16 vCPUs (AMD EPYC), summing to 88 s.", "r²SCAN relaxation, 2 runs (8 atoms, 400 k-points, spin-polarised, 5 steps): 13 to 16 s each on 16 vCPUs (AMD EPYC).", "r²SCAN single point with band energies (8 atoms, 400 k-points, bands at 172 k-points): 25 s on 4 vCPUs (AMD EPYC).", "Together these used 57 vCPU-minutes."]}}